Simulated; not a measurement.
{"property": "capture of carriers at a defect's level", "host": "α-Al₂O₃", "formula": "Al2O3", "space_group": "R-3c", "defect": "C on a site of O next to Zr on a site of Al", "symbol": "C_O–Zr_Al", "level": "(+1/0)", "series": ["Capture at the levels of C_O–Zr_Al in α-Al₂O₃", "Capture at the (+1/0) level of C_O in α-Al₂O₃, alone and with a neighbouring defect", "Capture at the (+1/0) level of Zr_Al in α-Al₂O₃, alone and with a neighbouring defect"], "method": "Every value is calculated by DFT, and not measured, in our plane-wave PAW DFT code. Each is under its method's name: the screened hybrid HSE06; DD-r²SCAN, which is r²SCAN with a share of 1/ε∞ = 0.322 of unscreened exact exchange; the middle-range hybrid HISS; or plain r²SCAN, whose gap is too narrow. The cell has 190 sites, on r²SCAN's lattice, with one mean-value k-point and smooth cutoffs centred on 510 eV (HSE06 and HISS) and 540 eV (DD-r²SCAN and r²SCAN). Each charge's start came from a search of many sites, shapes and spins in r²SCAN and HSE06, on an earlier build. HSE06 relaxed those starts. To find two states that a downhill path joins, one charge's structure is then given the other charge and relaxed. Each method relaxed both states at those spins, and followed each along the line through the minima, with closed shells kept unpolarised. Lower electronic states were searched for at both minima's structures, and not at the other points. The points take a looser SCF tolerance than the default, which moved a test's energy by under 0.2 meV. Where the carrier leaves its orbital on the defect, the difference of the two curves is extended as a straight line. Levels have Kumagai and Oba's correction (Phys. Rev. B 89, 195205), and count from that method's own band edges. The ions beyond the cell are added, as a second vibration that a point charge displaces, to the relaxation energies, Huang–Rhys factors, light, barriers and cross-sections. Cross-sections follow Alkauskas, Yan and Van de Walle (Phys. Rev. B 90, 075202), on each method's anharmonic curves. All take HSE06's electron–phonon coupling with the bands within 26 meV of the edge, uncorrected for the cell's charge, and a point charge's Sommerfeld factor at HSE06's harmonic mean mass. That analysis is by our own code. There is no spin–orbit coupling, dispersion term, vibrational entropy or narrowing of the gap by vibrations.", "lab_check": {"result": "This kind missed most of the marks that were set before it was compared with measurements. Only its levels passed. The figures are HSE06's, mostly for Si, Ge and GaN, and no gate oxide or silicon nitride was checked.", "levels": "Passed in HSE06 and DD-r²SCAN, and missed in the other two. 55 of 57 were found, and missed by 0.13 eV on average (10% of the gap), and by up to 0.67. DD-r²SCAN's missed by 0.13, HISS's by 0.18 and r²SCAN's by 0.28. Differences within a host missed by 0.14 eV, which is 90% of their mean size, though those over 0.2 eV had the right sign in 93% of pairs. The only three in oxides (Ga₂O₃ and ZnO) were all about 0.4 eV too shallow (34 to 71% of their depth). HSE06's gaps of GaN and AlN are 8% too narrow, and the other hybrids' 5 to 16% too wide. Oxides' gaps may be further off.", "relaxation_energies": "Missed. 20 were too large by 0.17 eV on average (53% of the measured mean), as an offset and not a factor, and the other hybrids' were larger still. In GaN about 0.07 eV of that comes from how the measured ones are defined. Changes within a host were good to 28%, and those over 0.1 eV had the right sign in 96% of pairs. Ten phonon energies were 37% too low, largely as they leave out the ions beyond the cell.", "light": "Missed. All 16 energies were too low, by 0.45 eV on average (17%; DD-r²SCAN's missed by 12% and HISS's by 11%) and by up to 1.3 in ZnO, though changes over 0.2 eV within a host all had the right sign. Ten widths in GaN were within 11% on average, but their order was unreliable.", "cross_sections": "Missed badly. 30 of 44 got a value. The 16 that release under three times their relaxation energy were off by a median factor of 10, and by up to 10⁵. The other 14 were off by a median factor of about 6,000, and by up to 10¹⁰ or more, nearly all too low, as were all 7 at attractive centres.", "barriers": "Missed. The cross-sections' own had a value for only 11, which missed by 0.02 eV on average, or as much as their size. Of the 16 classical barriers on the curves, 8 were under 0.1 eV, and the rest were 0.12 to 2.3 eV. So a high barrier or a small cross-section here doesn't show that the real capture is slow."}, "known_error": "A random sample, of 69 levels of 25 defects, was repeated in HSE06 in a cell about twice as large, at one k-point. In gaps over 2 eV the levels moved by 0.3% of the gap on average, the relaxation energies by 1.5% of their mean and the barriers by 5% of theirs. In narrower gaps those were 1.3%, 7% and 27%, the last mostly in a few cases. Cross-sections typically moved under twofold, but at worst by over 10⁵ (in Ge). By the later, fuller set of those repeats, about one in nine distances between the minima, and one in seven Huang–Rhys factors, moved by 10% or more. Searching 26 crossings in all coordinates changed their barriers by about 20% of their mean, and lowered 5 by over 0.1 eV. In a small cell, VASP's HSE06 repeated 172 sums of the two relaxation energies to 0.3% of their mean in the wider gaps, and to 0.5% in the narrower. In one more it ended in another electronic state, and was 55% higher. A barrier that rests on an extended curve is rough. Searching 61 defects again, with three times the random moves, found a lower state at 7 of their 183 stable charges (4%).", "definitions": "Q is the mass-weighted distance along the straight line from the higher charge's minimum (x = 0) to the lower's (x = 1). A charge's relaxation energy is its energy at the other's structure above its own minimum. Its phonon energy is from the cell's curvature along Q about that minimum, and its Huang–Rhys factor counts the phonons in its relaxation. A barrier on the curves is the least classical energy at which the two states meet, with the carrier at its band's edge. Tunnelling or a crossing off the line can make a real activation energy far lower, and a repulsive centre's field adds to it. Marcus's is (released − λ)²/4λ, for the mean relaxation energy λ, where the two are within twofold. A capture is inverted if it releases more than the final charge's relaxation energy. Light's energies are vertical ones, between the level and that band's edge. They're given where they lie in the gap and both charges keep the carrier on the defect, and don't show that it glows. A width is at half height, for a Gaussian. It takes one vibration along the line for all those in the cell, and so is narrower than they would give wherever soft and stiff ones both take part. A cross-section is for direct capture by many phonons alone, into one final structure, and is the coefficient over √(3kT/m), with the density-of-states mass. It leaves out capture through excited or hydrogen-like states, other vibrations, Auger capture and light, so a real one can be far larger. The carrier is taken to be in its band, though many oxides trap holes by themselves. A host's atom between the sites, with an empty site beside it, has sometimes just swung aside by about 1 Å, with its bonds whole. A small v is a vacancy.", "notes_with_values_in_HSE06_unless_they_name_another_method": ["Some of these results are doubtful; see the notes after them."], "band_gap_eV": {"HSE06": 8.11, "DD-r²SCAN": 10.15, "HISS": 9.45, "r²SCAN": 7.15}, "level_above_valence_band_eV": {"HSE06": 2.94, "DD-r²SCAN": 3.77, "HISS": 3.47, "r²SCAN": 1.99}, "distance_between_the_minima_u½Å": {"HSE06": 3.6, "DD-r²SCAN": 3.6, "HISS": 3.65, "r²SCAN": 3.42}, "longest_move_of_an_atom_Å": {"HSE06": 0.68, "DD-r²SCAN": 0.68, "HISS": 0.69, "r²SCAN": 0.64}, "part_of_each_relaxation_energy_from_ions_beyond_the_cell_eV": 0.39, "states": [{"charge": 1, "net_spin_μB": 0, "structure_in_HSE06": "One C lies 0.47 Å from a 4-fold site of O, with 1 O at 1.64 Å, 3 Al at 1.97 to 2.03 Å and 1 Zr at 2.16 Å. One Zr lies on a 6-fold site of Al, with 5 O at 1.98 to 2.21 Å and 1 C at 2.16 Å. Those two atoms are 2.16 Å apart. Of the host's other atoms, these have drawn apart: Al–O from 1.97 to 2.76 Å.", "relaxation_energy_eV": {"HSE06": 1.59, "DD-r²SCAN": 1.63, "HISS": 1.67, "r²SCAN": 1.32}, "phonon_energy_meV": {"HSE06": 59, "DD-r²SCAN": 58, "HISS": 61, "r²SCAN": 50}, "Huang_Rhys_factor": {"HSE06": 24.0, "DD-r²SCAN": 25.0, "HISS": 25.0, "r²SCAN": 22.0}}, {"charge": 0, "net_spin_μB": 1, "structure_in_HSE06": "One C lies on a 4-fold site of O, with 3 Al at 1.92 to 2.01 Å and 1 Zr at 2.04 Å. One Zr lies on a 6-fold site of Al, with 5 O at 2.00 to 2.18 Å and 1 C at 2.04 Å. Those two atoms are 2.04 Å apart.", "relaxation_energy_eV": {"HSE06": 3.91, "DD-r²SCAN": 4.19, "HISS": 4.21, "r²SCAN": 3.72}, "phonon_energy_meV": {"HSE06": 58, "DD-r²SCAN": 59, "HISS": 60, "r²SCAN": 58}, "Huang_Rhys_factor": {"HSE06": 64.0, "DD-r²SCAN": 68.0, "HISS": 68.0, "r²SCAN": 61.0}}], "electron_capture": {"reaction": "C_O–Zr_Al(+1) + e⁻ → C_O–Zr_Al(0)", "centre": "attractive", "energy_released_eV": {"HSE06": 5.17, "DD-r²SCAN": 6.38, "HISS": 5.98, "r²SCAN": 5.16}, "barrier_rests_on_an_extended_curve_in": "DD-r²SCAN, HISS and r²SCAN", "barrier_on_the_curves_eV": {"DD-r²SCAN": "0.5 to 0.9, by where the extension begins", "HISS": "0.3 to 0.7, by where the extension begins", "r²SCAN": "0.2 to 0.4, by where the extension begins"}, "emitted_light_eV": {"HSE06": 1.26, "DD-r²SCAN": 2.19, "HISS": 1.77, "r²SCAN": 1.44}, "its_width_at_0_K_eV": {"HSE06": 0.79, "r²SCAN": 0.93}, "absorbed_light_that_frees_the_carrier_eV": {"HSE06": 6.76, "DD-r²SCAN": 8.01, "HISS": 7.65, "r²SCAN": 6.48}, "doubts_on_the_cross_section": "An attractive centre often captures much faster through its hydrogen-like states.", "direct_multiphonon_cross_section_at_300_K_cm²": {"HSE06": 2.9e-17}, "in_HSE06": {"coupling_eV_per_u½Å": 0.012, "coupling_taken_at": "C_O–Zr_Al(0)", "Sommerfeld_factor_at_300_K": 10.0, "coefficient_at_300_K_cm³_per_s": 5.4e-10, "cross_section_cm²": {"150 K": 4.2e-17, "450 K": 3.2e-17}, "its_activation_energy_near_300_K_eV": 0.0}}, "hole_capture": {"reaction": "C_O–Zr_Al(0) + h⁺ → C_O–Zr_Al(+1)", "centre": "neutral", "energy_released_eV": {"HSE06": 2.94, "DD-r²SCAN": 3.77, "HISS": 3.47, "r²SCAN": 1.99}, "barrier_on_the_curves_eV": {"HSE06": "not found, as the level stops moving", "DD-r²SCAN": "not found, as the level stops moving", "HISS": "not found, as the level stops moving"}, "emitted_light_eV": {"HSE06": 1.35, "DD-r²SCAN": 2.13, "HISS": 1.8, "r²SCAN": 0.67}, "its_width_at_0_K_eV": {"HSE06": 0.55, "DD-r²SCAN": 0.56, "HISS": 0.56}, "absorbed_light_that_frees_the_carrier_eV": {"HSE06": 6.86, "DD-r²SCAN": 7.96, "HISS": 7.68, "r²SCAN": 5.71}, "direct_multiphonon_cross_section_at_300_K_cm²": {"r²SCAN": 1e-15}, "in_HSE06": {"coupling_eV_per_u½Å": 0.028, "coupling_taken_at": "C_O–Zr_Al(+1)", "Sommerfeld_factor_at_300_K": 1.0}}, "agreement_between_methods": {"the_level_lies": {"in the gap's lower half": "HSE06, DD-r²SCAN, HISS and r²SCAN"}, "the_electron's_capture_is": {"inverted": "HSE06, DD-r²SCAN, HISS and r²SCAN"}, "the_hole's_capture_is": {"inverted": "HSE06, DD-r²SCAN, HISS and r²SCAN"}, "range_of_λ_among_the_hybrids_as_percent_of_its_mean": 7}, "atoms_in_HSE06": {"orbital_that_takes_the_carrier": "By Löwdin's projections at x = 0.5 and one k-point, which can make like atoms differ, it has 58% on C1 (mostly p), 13% on O1 (mostly p) and 10% on Zr1 (mostly d), and 0% on the half of the atoms that is furthest from the defect.", "bonds_and_near_distances_that_change_most_Å_from_+1_to_0": ["O1–C1 1.639 → 2.630", "Al4–O1 2.759 → 1.951", "O6–Al1 1.869 → 2.038", "C1–Zr1 2.163 → 2.044", "Al3–C1 2.031 → 1.921", "Al1–O5 2.235 → 2.145"], "columns": "atom | place at x = 0, in Å from the defect's middle | move to x = 1, in Å | moments at x = 0 and 1, in μB | Bader charges likewise", "nearest_atoms": ["C1 | -0.44 0.52 0.84 | 0.17 0.18 -0.23 | 0.00 0.57 | -1.57 -2.04", "Zr1 | 0.44 -0.52 -0.84 | 0.03 0.00 -0.01 | 0.00 0.13 | 2.56 2.53", "O1 | -0.97 -0.28 2.17 | -0.10 -0.42 0.52 | 0.00 0.03 | -1.43 -1.72", "Al1 | 0.85 -0.54 1.88 | -0.23 0.00 0.03 | 0.00 0.03 | 2.57 2.56", "Al2 | -2.00 0.85 -0.33 | 0.05 0.00 -0.03 | 0.00 0.04 | 2.55 2.55", "O2 | -1.29 -0.51 -1.78 | 0.01 0.02 -0.01 | 0.00 0.00 | -1.60 -1.61", "O3 | 1.56 0.94 -1.67 | 0.02 0.00 -0.04 | 0.00 0.01 | -1.61 -1.62", "Al3 | 0.54 2.21 1.41 | 0.05 0.04 -0.04 | 0.00 0.04 | 2.55 2.55", "O4 | 1.34 -2.18 -1.68 | 0.02 -0.02 -0.01 | 0.00 0.03 | -1.62 -1.63", "O5 | -0.13 -2.02 0.52 | -0.02 0.01 0.02 | 0.00 0.00 | -1.61 -1.64", "O6 | 2.16 -0.58 0.56 | -0.02 0.01 0.00 | 0.00 0.01 | -1.68 -1.66", "Al4 | -1.87 -2.06 4.08 | 0.06 0.10 -0.09 | 0.00 0.00 | 2.58 2.59"]}, "curves_in_HSE06": {"columns": "x | Q in u½Å | the cell's energy in eV above its own minimum, of C_O–Zr_Al(+1) | of C_O–Zr_Al(0). Brackets mark a point that the curve leaves out, as one charge's electrons are changing their state there or before it, and a dash one that wasn't obtained.", "points": ["-0.46 | -1.65 | 2.689 | –", "-0.37 | -1.35 | 1.466 | –", "-0.27 | -0.99 | 0.625 | (5.037)", "-0.22 | -0.78 | 0.347 | 4.640", "0.00 | 0.00 | 0.000 | 3.516", "0.17 | 0.60 | 0.096 | 2.606", "0.33 | 1.20 | 0.291 | 1.725", "0.50 | 1.80 | 0.506 | 1.007", "0.67 | 2.40 | 0.714 | 0.472", "0.83 | 3.00 | 0.927 | 0.127", "1.00 | 3.60 | 1.199 | 0.000", "1.18 | 4.25 | 1.683 | 0.184", "1.31 | 4.74 | 2.314 | 0.646", "1.44 | 5.20 | 3.255 | 1.457", "1.56 | 5.62 | 4.569 | 2.671"]}, "host_crystal": {"primitive_cell_Å": ["-4.7596 0.0000 0.0000", "2.3798 -4.1219 0.0000", "-2.3798 1.3740 4.3321"], "supercell_matrix": [[-2, -3, -1], [0, 2, -1], [3, 0, -1]], "nearest_image_Å": 12.7, "means_over_directions_in_r²SCAN": {"optical_permittivity": 3.1, "static_permittivity": 10.1, "mean_longitudinal_optical_phonon_meV": 108}, "masses_of_one_band_and_valley_in_HSE06": {"electron": {"density_of_states": 0.38, "harmonic_mean": 0.38}, "hole": {"density_of_states": 2.1, "harmonic_mean": 0.9}}}, "notes_on_the_results": {"notes_with_values_in_HSE06_unless_they_name_another_method": ["At the other charge's structure C_O–Zr_Al(+1) has a lower electronic state than the one whose values are given: by 0.15 eV in HSE06 (net spin 0 μB), 0.34 eV in DD-r²SCAN (net spin 0 μB), 0.22 eV in HISS (net spin 0 μB) and 0.19 eV in r²SCAN (net spin 0 μB).", "In HSE06, DD-r²SCAN and HISS the level stops moving along the line before it reaches the valence band. An excited state, which an extended curve may follow, or other motions could still take it there, so this doesn't show that holes are captured slowly.", "In HSE06 the carrier moves to other atoms on the way to the conduction band, and the curves follow it. Its first orbital might give a lower barrier.", "In HSE06, DD-r²SCAN, HISS and r²SCAN an atom moves by over 0.6 Å, so one straight vibration describes the change only roughly.", "In DD-r²SCAN, HISS and r²SCAN the range of the electron's barrier includes an extension from a point at which two orbitals seem to mix, which tends to be too high.", "In DD-r²SCAN and HISS the carrier changes its orbital on the defect between the minima. The curves keep to one orbital, so barriers beyond that change are less sure."]}, "run_times": ["HSE06 relaxation and search for lower electronic states in our DFT code, 3 runs (190 atoms): 19 to 30 s each on one H100.", "HSE06 in our DFT code: both charges' relaxations, the points of both curves, and the searches for lower electronic states (190 atoms): 180 s on one H100.", "HSE06 relaxation of the perfect supercell, and band edges in the primitive cell, in our DFT code (190 atoms): 22 s on one H200.", "HSE06 electron–phonon couplings with the band edges in our DFT code (190 atoms): 116 s on one H100.", "DD-r²SCAN in our DFT code: both charges' relaxations, the points of both curves, and the searches for lower electronic states (190 atoms): 235 s on one H100.", "DD-r²SCAN relaxation of the perfect supercell, and band edges in the primitive cell, in our DFT code (190 atoms): 14 s on one H200.", "HISS in our DFT code: both charges' relaxations, the points of both curves, and the searches for lower electronic states (190 atoms): 218 s on one H100.", "HISS relaxation of the perfect supercell, and band edges in the primitive cell, in our DFT code (190 atoms): 28 s on one H200.", "r²SCAN in our DFT code: both charges' relaxations, the points of both curves, and the searches for lower electronic states (190 atoms): 851 s on 32 vCPUs (Intel Xeon 6975P-C).", "r²SCAN relaxation of the perfect supercell, and band edges in the primitive cell, in our DFT code (190 atoms): 12 s on 32 vCPUs (AMD EPYC)."]}